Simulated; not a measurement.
{"formula": "GeS2", "space_group": "Fdd2", "property": "point defect", "of": {"defect": "F on S's site", "site": ["S", "16b", 0.0908, 0.2712, 0.4115]}, "method": {"name": "DD-RSH-CAM supercell at one k-point, with the atoms held where r²SCAN+rVV10 left them after a search in PBEsol, and corrected for its size", "program": "VASP 6.6.1, with our DFT code for the band gap and the permittivities, and pydefect 0.10.1 for the correction", "known_error": "Seventeen donors' levels were 0.19 eV from measured ones on average, but the six deeper than 0.1 eV were 0.4 off and the worst 1.7."}, "notes": ["Charges from +1 to −1 were calculated, in a supercell of 54 atoms whose images lie 11.8 Å apart. There, at one mean-value k-point, away from Γ, VASP relaxed 13 defect structures with PBEsol, and then, with r²SCAN+rVV10, the best at each charge that the defect held. A relaxation stops, often at its first step in the second functional, once it is predicted to gain under 4 meV more in the first or 8 meV in the second, and that gain is counted. One that runs out of steps may have up to 50 meV left. The size correction (after Kumagai and Oba) uses a static permittivity of 5.3 to 8.5 by axis. Of three sites it is on the one that is lowest at a charge of +1, by 0.03 and 0.16 eV in PBEsol. Its other charges were started only there, and on another site its levels may differ.", "Only the nearest neighbours are listed, so longer bonds may be left out.", "The remaining notes are on the crystal's structure and ground state.", "The gap in r²SCAN+rVV10 is typically 20 to 30% too narrow, by our tests."], "caution": "Some of these results are doubtful; see the notes after them.", "values": {"host_band_gap_eV": 4.38, "stable_charges": [1, 0, -1], "transition_levels": [{"charges": "+1/0", "above_valence_band_eV": 2.34, "below_conduction_band_eV": 2.04}, {"charges": "0/-1", "above_valence_band_eV": 2.85, "below_conduction_band_eV": 1.52}]}, "structure": {"cell": {"a": 11.762, "b": 22.524, "c": 6.885}, "sites": [["Ge", "8a", 0, 0, 0], ["Ge", "16b", 0.1243, 0.1124, 0.2664], ["S", "16b", 0.0497, 0.4258, 0.3032], ["S", "16b", 0.0595, 0.3716, 0.8175], ["S", "16b", 0.0908, 0.2712, 0.4115]], "relaxed_in": "r²SCAN+rVV10", "starting_structure": "a calculated one from the Materials Project"}, "ground_state": {"method": "r²SCAN+rVV10", "program": "our DFT code", "energy_above_hull_meV_per_atom": 6, "magnetic_order": "none"}, "notes_on_the_results": {"notes": ["VASP then ran DD-RSH-CAM on three of the defect's structures and on the perfect cell, with the atoms held. Those are the states that were stable in r²SCAN or might become so, and the hybrid hasn't tested any other charge. The valence-band top is the perfect cell's highest level, moved by r²SCAN's step from its k-point to the true top, and the gap of 4.4 eV is DD-RSH-CAM's by our DFT code. DD-RSH-CAM's share of exact exchange falls from 100% at short range to 21% at long range, which is the inverse of the crystal's electronic permittivity, and is half way between at 0.4 Å.", "As the Fermi level rises through the gap, the defect's charge goes from +1 to 0, then −1. (+1/0) lies 2.34 eV above the valence-band top and 2.04 eV below the conduction-band bottom. (0/−1) lies 2.85 eV above the valence-band top and 1.52 eV below the conduction-band bottom.", "Counting from the valence-band top, the study from r²SCAN+rVV10's energies, in HSE06's gap of 3.5 eV, has (+1/0) at 1.79 eV; (0/−1) at 2.21 eV. That puts (+1/0) 1.74 eV and (0/−1) 1.32 eV below HSE06's conduction-band bottom.", "At a charge of +1, it has 2 Ge at 1.95 to 2.00 Å, where S had 2 Ge at 2.22 Å, and lies 0.8 Å off the site. At a charge of 0, with one unpaired electron and 65% of the atoms' spin on one Ge and one S, it has 1 Ge at 1.77 Å, where S had 2 Ge at 2.22 Å (of which 1 Ge is now 2.67 Å away), and lies 0.5 Å off the site, and one S atom has moved 0.7 Å away from the defect's site. At a charge of −1, it has 1 Ge at 1.78 Å, where S had 2 Ge at 2.22 Å (of which 1 Ge is now 2.57 Å away), and lies 1.0 Å off the site, and one Ge atom has moved 0.7 Å off its site.", "At a charge of −1, DD-RSH-CAM leaves a force of 1.3 eV/Å, net of any in the perfect cell, on an atom, so that state might gain up to some tenths of an eV by relaxing.", "At a charge of −1 at least one starting structure didn't settle, or rearranged the whole cell, and is left out.", "The remaining notes are on the crystal's structure and ground state.", "The crystal's relaxation began in space group Pc with 36 atoms in the primitive cell, and ended within 0.03 Å of the higher symmetry of space group Fdd2.", "The crystal lies 6 meV per atom above another structure of this formula, a measured one (COD 1528803) in space group I-42d."]}, "run_times": {"this_property": ["Our DFT code, r²SCAN DFPT permittivity and Born charges with their ground state (18 atoms, 32 k-points, further k-points of its own for the field's response): 21 s on 16 vCPUs (AMD EPYC).", "Our DFT code, RPA@r²SCAN dielectric matrix at one q-point with its ground state (18 atoms, 3 k-points, 1,902 empty bands, 150 eV screening cutoff): 2.6 min on 16 vCPUs (AMD EPYC).", "Our DFT code, DD-RSH-CAM single point (18 atoms, 20 k-points): 12 min on 16 vCPUs (AMD EPYC).", "Our DFT code, DD-RSH-CAM's screened stand-in single point with band energies (18 atoms, 20 k-points, bands at 6 k-points): 39 min on 16 vCPUs (AMD EPYC).", "Our DFT code, r²SCAN single point, 2 runs (18 atoms): 14 s (20 k-points) and 30 s (96 k-points) on 4 vCPUs (AMD EPYC).", "Our DFT code, r²SCAN single point with band energies, 2 runs (18 atoms, 20 k-points): 13 s (bands at 37 k-points) and 17 s (bands at 55 k-points) on 16 vCPUs (AMD EPYC).", "Our DFT code, r²SCAN single point with band energies (18 atoms, 20 k-points, bands at 20 k-points): 24 s on 4 vCPUs (AMD EPYC).", "Our DFT code, HSE06 single point with band energies (18 atoms, 20 k-points, bands at 6 k-points): 32 min on 16 vCPUs (AMD EPYC).", "Our DFT code, r²SCAN single point with band energies (18 atoms, 63 k-points, bands at 4 k-points): 20 s on 4 vCPUs (AMD EPYC).", "Our DFT code, r²SCAN DFPT Γ-point phonons, permittivity and Born charges with their ground state (18 atoms, 32 k-points, further k-points of its own for the field's response): 71 s on 16 vCPUs (AMD EPYC).", "pydefect, finite-size charge corrections, 14 runs: 2 s each on 4 vCPUs, summing to 28 s.", "Its runs, timed or not, include those on the perfect crystal, and the semilocal search for the defect's structures."]}}